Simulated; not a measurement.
{"formula": "Ti5InGa2", "space_group": "I4/mcm", "property": "electric field gradients and quadrupole couplings", "method": {"name": "r²SCAN", "program": "dft", "known_error": "In our tests on 74 crystals, none a known magnet or with a U, 83 quadrupole couplings lay typically 10% from the measured ones, but small ones can be far off, and in four salts with nearly degenerate d orbitals Fe's Mössbauer splittings were mostly 1.6 to 3 times too large."}, "notes": ["The gradients are for atoms at rest. Vzz is the tensor's principal value of largest size. A coupling is the size of eQVzz/h, for the isotope's tabulated quadrupole moment Q (Stone, IAEA, INDC(NDS)-0833, 2021). A site's number counts its element's sites in the structure's order.", "Spin–orbit coupling is left out, which can move the gradients at and beside In. In our tests it moved some heavy elements' by next to nothing, and Bi's in Bi₂Se₃ by over half.", "The gradients are those of the magnetic state, whose order, uneven filling of the orbitals or slight distortion can give a site a gradient or an asymmetry that the structure's symmetry forbids. Where it makes a site's atoms differ, the largest is given. An NQR line leaves out the hyperfine field of that order, which would split it.", "The remaining notes are on the crystal's structure and ground state.", "r²SCAN can give a metal moments that are too large, or that the real one lacks, and can choose the wrong order."], "caution": "Some of these results are doubtful; see the notes after them.", "structure": {"cell": {"a": 6.932, "c": 11.63}, "sites": [["Ti", "4c", 0, 0, 0], ["Ti", "16l", 0.16, 0.66, 0.1501], ["In", "4a", 0, 0, 0.25], ["Ga", "8h", 0.3612, 0.8612, 0]], "relaxed_in": "r²SCAN", "starting_structure": "a calculated one from the Alexandria database"}, "values": {"sites": {"Ti1": {"Vzz_1e21_V_per_m2": 3.77, "asymmetry": 0.0, "isotope": "49Ti", "quadrupole_coupling_size_MHz": 22.5, "highest_NQR_line_MHz": 4.83}, "Ti2": {"Vzz_1e21_V_per_m2": -0.65, "asymmetry": 0.42, "isotope": "49Ti", "quadrupole_coupling_size_MHz": 3.89, "highest_NQR_line_MHz": 0.818}, "In": {"Vzz_1e21_V_per_m2": 0.51, "asymmetry": 0.0, "isotope": "115In", "quadrupole_coupling_size_MHz": 9.61, "highest_NQR_line_MHz": 1.6}, "Ga": {"Vzz_1e21_V_per_m2": -4.17, "asymmetry": 0.06, "Vzz_axis": "at right angles to c", "isotope": "69Ga", "quadrupole_coupling_size_MHz": 17.2, "highest_NQR_line_MHz": 8.62}}}, "ground_state": {"method": "r²SCAN", "program": "dft", "energy_above_hull_meV_per_atom": 66, "magnetic_order": "antiferromagnetic"}, "notes_on_the_results": {"notes": ["Among the atoms of Ga, Vzz lies along 2 different directions.", "By Löwdin's projections, Ga's p orbital along the axis of Vzz holds 0.97 electrons, and the two across it 0.89 each on average. These counts move charge from anions to cations, so they compare only between sites with like neighbours, and to about 0.03 electron. In our tests an imbalance of under 0.2 electron followed the gradient poorly.", "At Ti1, Ti2 and In, a coarser mesh of k-points may change the gradient by up to a quarter, or by 0.04 × 10²¹ V/m² where it is small."]}, "run_times": {"this_property": ["r²SCAN single point with electric field gradients, 2 runs (16 atoms, spin-polarised): 90 s (7×7×7 k-mesh) and 2.6 min (9×9×9 k-mesh) on 16 vCPUs (Intel Xeon).", "r²SCAN single point (16 atoms, 7×7×7 k-mesh, spin-polarised): 1.7 min on 16 vCPUs (Intel Xeon).", "Together these used 93 vCPU-minutes."]}}